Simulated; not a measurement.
{"formula": "AuSn4", "space_group": "Ccce", "property": "vacancy", "of": {"defect": "Au vacancy", "charge": 0}, "method": {"name": "r²SCAN supercell, relaxed in a fixed cell", "program": "dft", "known_error": "In 25 pure metals the vacancy's energy was 0.3 eV from the measured one on average and up to 1.1 eV off; no alloy or metallic compound was checked, and of magnetic compounds only two oxides, whose O vacancies were 0.3 and 0.9 eV too high."}, "notes": ["It is in a supercell of 60 atoms that repeats every 11.9 Å.", "Its cell was run without spin, so no moment was looked for.", "In the compound the chemical potential of Au is at most its element's, and wherever it is lower, the vacancy costs less by as much.", "The values leave out spin–orbit coupling.", "The remaining notes are on the crystal's structure and ground state.", "r²SCAN puts grey tin, the reference for Sn, about 0.1 eV per atom too far below white tin, the metal (against the real difference in Mehl et al., arXiv:2010.07168). So a metal's formation energy can be about 0.1 eV too high for each Sn atom, as our fit to measured intermetallics also finds, with a wide scatter. That changes its energy above the hull only where elemental Sn is a competing phase."], "structure": {"origin_choice": 2, "cell": {"a": 6.577, "b": 11.854, "c": 6.538}, "sites": [["Au", "4a", 0, 0.25, 0.25], ["Sn", "16i", 0.1647, 0.1194, 0.5852]], "relaxed_in": "r²SCAN", "starting_structure": "a calculated one from the Materials Project"}, "values": {"formation_energy_with_its_atom_put_in_its_element_eV": 0.95, "the_same_with_no_atom_moved_eV": 1.32, "element_as": "fcc Au (space group Fm-3m)", "change_of_net_moment_muB": null}, "ground_state": {"method": "r²SCAN", "program": "dft", "energy_above_hull_meV_per_atom": 85, "magnetic_order": "none"}, "notes_on_the_results": {"notes": ["Relaxing moves the nearest atoms: 8 Sn by 0.18 Å inwards on average. The distances that shorten by 0.4 Å or more, to under 3.6 Å, are 2 Sn–Sn from 3.77 to 3.34 Å.", "A learned potential (PET-OMat) gave DFT its first guess, and found no other low minimum by pushing the atoms around this vacancy."]}, "run_times": {"this_property": ["The learned potential PET-OMat, relaxations of a supercell with a vacancy (59 atoms, 1 defect position): 27 s on 16 vCPUs (Intel Xeon).", "r²SCAN relaxation in a fixed cell, 2 runs (16 k-points): 62 s (60 atoms, 4 steps) and 67 s (59 atoms, 5 steps) on 16 vCPUs (AMD EPYC).", "r²SCAN single point, 3 runs: from 17 s (10 atoms, 750 k-points) to 2.8 min (59 atoms, 5×5×5 k-mesh) on 16 vCPUs (AMD EPYC), summing to 3.8 min.", "r²SCAN single point (10 atoms, 96 k-points): 11 s on 4 vCPUs (AMD EPYC).", "Together these used 1.7 vCPU-hours.", "Its runs, timed or not, include those on the perfect crystal, but not any shared ones behind its element's energy."]}}